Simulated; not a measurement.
{"formula": "MnCrTe3", "space_group": "R-3", "property": "magnetic ground state among collinear orders", "method": {"name": "r²SCAN+rVV10", "program": "dft", "known_error": "On metals of V to Ni other than oxides and halides in our tests, it told rightly whether a magnet has a net moment or is an antiferromagnet in 82 of 96, made strong magnets' net moments 14% too large on average, and gave moments to 13 of 22 that have no magnetic order. Its competing phases and elements may have used any of our builds. Put on one zero, their energies agreed within 0.13 meV per atom in nine of ten, but about one magnetic run in fifty ended in another state."}, "notes": ["The moments are spins alone, and a site's is that within a sphere whose radius is about 0.4 of its atom's shortest bond.", "The values with spin–orbit coupling rest on a further run, with no atom moved and the spins started along c. All the others leave it out.", "The polarisation is averaged over about 0.1 eV.", "Moments that are too large can reverse the polarisation's sign, as they do in iron.", "In our tests, without rVV10, r²SCAN made most magnetic metals' net moments too large, a few by over half. A weak moment can be several times too large, and even a large one may not be real."], "caution": "Some of these results are doubtful; see the notes after them.", "structure": {"cell": {"a": 6.963, "c": 18.394}, "sites": [["Mn", "6c", 0, 0, 0.1556], ["Cr", "6c", 0, 0, 0.3417], ["Te", "18f", 0.0039, 0.3181, 0.2512]], "relaxed_in": "r²SCAN+rVV10", "starting_structure": "a calculated one from the Alexandria database"}, "values": {"magnetic_order": "ferromagnetic", "kind_of_order_is_decided_in_this_method": true, "net_moment_μB_per_formula_unit": 7.03, "magnetisation_T": 0.64, "site_moments_μB": {"Mn": 4.09, "Cr": 3.3, "Te": -0.18}, "spin_polarisation_at_fermi_level_percent": 90, "with_spin_orbit": {"sizes_of_spin_moments_μB": {"Mn": 4.1, "Cr": 3.3, "Te": 0.17}, "net_spin_moment_μB_per_formula_unit": 7.08}, "without_it_on_the_same_k_points": {"sizes_of_spin_moments_μB": {"Mn": 4.09, "Cr": 3.3, "Te": 0.18}, "net_spin_moment_μB_per_formula_unit": 7.01}, "list_of_orders": [{"order": "parallel spins", "energy_meV_per_magnetic_atom": 0}, {"order": "spins opposed in none of the Cr–Mn pairs at 3.42 Å, 1/3 of the Cr–Cr pairs at 4.03 Å, 1/3 of the Mn–Mn pairs at 4.04 Å, 1/3 of the Cr–Mn pairs at 4.85 Å, 1/3 at 5.03 Å and 1/3 at 5.09 Å", "energy_meV_per_magnetic_atom": 89}, {"order": "spins opposed in none of the Cr–Mn pairs at 3.42 Å, 1/3 of the Cr–Cr pairs at 4.03 Å, 1/3 of the Mn–Mn pairs at 4.04 Å, 2/3 of the Cr–Mn pairs at 4.85 Å, 1/3 at 5.03 Å and 1/3 at 5.09 Å", "energy_meV_per_magnetic_atom": 98}, {"order": "spins opposed in all of the Cr–Mn pairs at 3.42 Å, 1/3 of the Cr–Cr pairs at 4.03 Å, 1/3 of the Mn–Mn pairs at 4.04 Å, 1/3 of the Cr–Mn pairs at 4.85 Å, 2/3 at 5.03 Å and 2/3 at 5.09 Å", "energy_meV_per_magnetic_atom": 101}, {"order": "Cr opposed to Mn (spins opposed in all of the Cr–Mn pairs at 3.42 Å, none of the Cr–Cr pairs at 4.03 Å, none of the Mn–Mn pairs at 4.04 Å, all of the Cr–Mn pairs at 4.85 Å, all at 5.03 Å and all at 5.09 Å)", "energy_meV_per_magnetic_atom": 119}]}, "ground_state": {"method": "r²SCAN+rVV10", "program": "dft", "energy_above_hull_meV_per_atom": 31}, "notes_on_the_results": {"notes": ["By their coarse meshes of k-points, the list's energies can be several meV off.", "This is the lowest state found from 17 collinear starts. The list's distances and energies, per Mn or Cr atom, are from rougher runs with fewer k-points, on the structure relaxed from parallel spins. With the two compared states relaxed and with the full k-points, the best other state (spins opposed in all of the Cr–Mn pairs at 3.42 Å, 1/3 of Cr–Cr at 4.03 Å, 1/3 of Mn–Mn at 4.04 Å, 1/3 of Cr–Mn at 4.85 Å, 2/3 at 5.03 Å and 2/3 at 5.09 Å) lies 86 meV per Mn or Cr atom higher. The list leaves out further states, from +103 up."]}}